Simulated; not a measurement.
{"material": "amorphous Si₉₁H₉ at 2.364 g/cm³", "nominal_atomic_percent": {"H": 9.0, "Si": 91.0}, "how_its_cells_were_made": "Learned potentials (NEPs) cooled 6 melts of about 110 atoms (starting temperature 2000 to 2100 K) at 4.4 to 280 K/ps, at the stated density. Of several coolings of each, the amorphous one of lowest energy was annealed by the learned potential PET-MAD. The amorphous ones were 5 from NEP89 and 1 from the NEP fitted to PBEsol. VASP, in r²SCAN+rVV10 without spin, then relaxed each glass's atoms at 0 K. Springs hindered gas molecules from forming while it was hot. The density is an input. So fast a quench leaves far more dangling bonds than a real film has, and the composition may really crystallise or unmix.", "cell": "Number 1 of 6. One cell's values scatter about the glass's.", "atoms_in_the_cell": {"H": 10, "Si": 98}, "structure": {"method": "A learned potential's quench, last relaxed in r²SCAN+rVV10 by our DFT code.", "cubic_cell_side_angstrom": 12.473, "positions_angstrom": {"H": [[3.03, 4.69, 12.1], [2.05, 11.78, 1.37], [0.51, 2.14, 2.79], [2.97, 2.87, 1.36], [1.07, 4.11, 1.33], [1.68, 4.07, 7.03], [3.75, 2.89, 11.81], [12.38, 1.23, 0.12], [4.63, 4.41, 10.47], [3.51, 0.82, 0.66]], "Si": [[0.64, 7.33, 0.49], [8.38, 11.98, 1.79], [4.1, 3.2, 2.27], [9.74, 2.37, 6.44], [2.33, 4.56, 4.38], [8.33, 9.65, 4.82], [7.47, 2.56, 0.03], [3.98, 8.97, 1.91], [11.12, 4.93, 7.78], [6.28, 9.16, 9.33], [9.7, 2.61, 0.76], [6.18, 2.28, 1.94], [10.89, 8.24, 6.28], [7.62, 2.93, 3.63], [5.88, 6.11, 12.22], [5.12, 7.57, 5.33], [4.95, 9.82, 0.01], [0.93, 11.27, 10.73], [0.32, 5.01, 0.41], [12.14, 1.94, 5.88], [1.26, 8.31, 4.32], [10.51, 4.76, 0.53], [6.7, 11.48, 0.09], [5.58, 11.22, 6.45], [11.7, 11.62, 8.93], [8.48, 10.59, 11.27], [3.87, 10.8, 4.97], [9.28, 1.49, 2.81], [11.05, 5.88, 9.9], [4.58, 12.03, 8.35], [5.09, 10.67, 3.02], [7.73, 11.08, 9.16], [2.07, 0.89, 10.38], [9.99, 11.7, 0.11], [6.15, 0.96, 11.43], [0.58, 4.78, 10.61], [10.99, 1.2, 12.01], [2.93, 1.15, 8.23], [4.32, 5.05, 9.16], [6.4, 2.44, 7.92], [9.25, 5.92, 11.4], [6.83, 6.54, 1.86], [2.49, 7.56, 11.58], [5.74, 0.41, 3.25], [5.86, 5.44, 5.92], [8.78, 8.29, 11.91], [7.08, 0.03, 5.23], [7.49, 2.18, 5.85], [9.78, 3.05, 8.67], [1.08, 7.71, 8.59], [4.13, 3.14, 7.82], [6.41, 5.75, 8.16], [9.78, 8.64, 8.25], [0.61, 2.62, 9.78], [11.11, 1.4, 9.72], [4.19, 3.69, 5.57], [9.93, 4.6, 5.8], [3.58, 5.43, 2.6], [6.32, 8.25, 11.44], [12.0, 10.63, 0.01], [11.54, 8.15, 9.76], [9.45, 7.71, 4.64], [1.42, 0.54, 6.61], [11.48, 4.85, 4.06], [9.64, 10.95, 7.92], [6.62, 9.11, 6.25], [0.2, 11.67, 3.83], [7.54, 7.82, 7.98], [3.11, 8.69, 5.61], [10.2, 5.84, 2.46], [4.99, 7.22, 3.06], [9.25, 11.58, 5.63], [0.91, 10.91, 1.78], [2.3, 6.15, 9.74], [4.0, 1.77, 4.13], [0.49, 3.07, 3.97], [8.34, 8.3, 1.69], [6.46, 0.52, 9.21], [10.75, 0.46, 4.37], [2.99, 9.83, 11.1], [2.38, 9.36, 7.68], [8.08, 5.88, 5.21], [12.31, 9.88, 5.33], [7.63, 3.99, 9.09], [0.71, 10.94, 7.24], [2.35, 0.1, 4.57], [11.3, 8.48, 12.05], [0.44, 3.44, 7.6], [7.34, 4.55, 11.32], [12.46, 6.68, 6.91], [7.4, 10.13, 2.79], [10.49, 8.12, 2.59], [3.61, 5.89, 0.29], [3.87, 1.41, 11.81], [4.09, 9.92, 9.08], [8.12, 5.09, 3.07], [1.67, 8.73, 2.1], [0.76, 6.14, 4.87]]}}, "density": {"method": "It's an input.", "g_per_cm3": 2.36}, "pressure": {"method": "The static pressure at that density, in r²SCAN+rVV10 by our DFT code.", "known_error": "It was within 1.5 GPa of VASP's in 19 films. It depends on the quench, and isn't a prediction of a deposited film's stress.", "gpa": 4.1}, "thermal_conductivity": {"method": "Calculated by the harmonic theory of Allen and Feldman, in r²SCAN+rVV10 without spin, by our plane-wave PAW DFT code. That relaxed the cell's atoms again at its volume, to 0.003 eV/Å, and found its force constants by perturbation theory, at 500 eV and the k-point (¼, ¼, ¼). They were interpolated to 4×4×4 wavevectors. The long-ranged forces of the Born charges are left out in this cell, where the filled and empty levels at that k-point, which may be a defect's, lie within 0.5 eV, and the levels there are smeared by 0.05 eV. A mode's diffusivity sums its couplings to the others by the heat flux, and we gave that sum's delta function a Gaussian's standard deviation of 1.1 meV, which is four spacings of the lower half of the modes. The modes have Bose–Einstein statistics, and the structure is frozen at every temperature. Anharmonicity, the long free paths of sound waves, any electrons' heat and a film's interfaces are left out.", "known_error": "It failed its check, and can read far too low. For 17 films of silicon nitride, silicon and carbon at room temperature, it gave a median 0.7 of the measured value, and 0.4 to 1.0 for eight in ten. It told them apart no better than one constant does. Hydrogenated silicon came out at a third of the measured value, and a bulk diamond-like carbon at under a tenth. Three carbon films read 0.8 to 1.5 at room temperature, and 0.4 to 0.9 at 100 K.", "cautions": ["Some of these results are doubtful; see the notes after them."], "at_300_k_w_per_m_k": 0.689, "along_x_y_and_z_at_300_k_w_per_m_k": [0.723, 0.717, 0.627], "by_temperature_w_per_m_k": {"100 K": 0.418, "150 K": 0.543, "200 K": 0.616, "250 K": 0.661, "300 K": 0.689, "400 K": 0.72, "500 K": 0.736, "600 K": 0.745}, "notes_on_the_results": {"cautions": ["In this cell, halving or doubling the Gaussian changes the value at 100 K by 14%."]}}, "run_times": ["r²SCAN+rVV10 relaxation, perturbation theory and Allen–Feldman sums in our DFT code (108 atoms): 1,705 s on 16 vCPUs (AMD EPYC)."]}